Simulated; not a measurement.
{"formula": "Li2CuRhF8", "space_group": "Cmmm", "property": "relaxed structure and formation energy", "method": {"name": "r²SCAN", "program": "dft", "known_error": "On oxides and halides in our tests, it missed measured formation enthalpies by 0.07 eV per atom and volumes by 1% on average. Its competing phases and elements may have used any of our builds. Put on one zero, their energies agreed within 0.13 meV per atom in nine of ten, but about one magnetic run in fifty ended in another state."}, "notes": ["A learned potential took the relaxation's first steps, and DFT finished it. No distortion of lower symmetry was looked for, except any that an order of spins or orbitals brings, so the crystal may be unstable against one.", "The hull is built from a list of measured and predicted phases of these elements, in the same method. Most of those were relaxed by a learned potential and then loosely by DFT, which in a few left the potential's cell as it was.", "In our tests the cohesive energies of 22 transition metals missed by 0.4 eV per atom on average, and a compound carries its elements' errors in proportion.", "The states at the Fermi level are averaged over about 0.1 eV.", "A label such as F1 counts that element's sites, in the structure's order.", "The formation energy is relative to bcc Li, fcc Cu, fcc Rh and F₂ molecules.", "Our list of phases has no other structure of this formula, so none was compared.", "Without a U, r²SCAN can turn an insulating oxide or halide with moments into a metal.", "The calculation leaves out spin–orbit coupling, which is strong on Rh, and can change or remove the moments, and with them the order and any gap.", "r²SCAN can give a metal moments that are too large, or that the real one lacks, and can choose the wrong order."], "caution": "Some of these results are doubtful; see the notes after them.", "values": {"formation_energy_eV_per_atom": -2.255, "energy_above_hull_meV_per_atom": 22, "cohesive_energy_eV_per_atom": 3.88, "band_gap_eV": 0.0, "states_at_fermi_level_per_eV_per_atom": 0.55, "unenhanced_sommerfeld_coefficient_mJ_per_K2_per_mol_of_atoms": 1.29, "density_g_per_cm3": 4.22, "volume_Å3_per_atom": 10.9, "magnetic_order": "ferromagnetic", "kind_of_order_is_decided_in_this_method": false, "net_moment_μB_per_formula_unit": 2.0, "dimensions_of_bonding": 3, "is_polar": false, "nearest_neighbours_Å": {"Cu–F": 1.85, "Rh–F": 1.9, "Li–F": 1.95}, "neighbours": {"Li": "6 F (2 at 1.95, 2 at 2.05 and 2 at 2.09 Å) [LiF₆ octahedron, angles 74 to 101°]", "Cu": "6 F (2 at 1.85 and 4 at 2.10 Å, the nearest two 180° apart) [CuF₆ octahedron, uneven bonds, angles 75 to 105°]", "Rh": "6 F (2 at 1.90 and 4 at 1.94 Å) [RhF₆ octahedron, angles 83 to 97°]", "F1": "1 Cu at 1.85 Å and 2 Li at 1.95 Å", "F2": "1 Rh at 1.90 Å and 2 Li at 2.09 Å", "F3": "1 Rh at 1.94 Å, 1 Li at 2.05 Å and 1 Cu at 2.10 Å"}, "shortest_distances_of_other_pairs_Å": {"Li–Li": 2.91, "Cu–Rh": 3.13, "Li–Cu": 3.47, "Li–Rh": 3.57}, "lowest_mixture_of_other_formulas": [{"formula": "Li2RhF6", "space_group": "P4_2/mnm", "share_of_atoms": 0.75, "formation_energy_eV_per_atom": -2.425, "structure_is_from": "the Materials Project"}, {"formula": "CuF2", "space_group": "P2_1/c", "share_of_atoms": 0.25, "formation_energy_eV_per_atom": -1.833, "structure_is_from": "the Materials Project"}], "energy_above_that_mixture_meV_per_atom": 22}, "structure": {"cell": {"a": 6.302, "b": 6.635, "c": 6.256}, "sites": [["Li", "4k", 0, 0, 0.2323], ["Cu", "2b", 0.5, 0, 0], ["Rh", "2c", 0.5, 0, 0.5], ["F", "4g", 0.2072, 0, 0], ["F", "4h", 0.1993, 0, 0.5], ["F", "8n", 0, 0.307, 0.267]], "relaxed_in": "r²SCAN", "before_relaxation": {"source": "a calculated one from the Alexandria database", "space_group": "Cmmm", "cell": {"a": 6.398, "b": 6.834, "c": 6.359}, "sites": [["Li", "4k", 0, 0, 0.2363], ["Cu", "2b", 0.5, 0, 0], ["Rh", "2c", 0.5, 0, 0.5], ["F", "4g", 0.2072, 0, 0], ["F", "4h", 0.1974, 0, 0.5], ["F", "8n", 0, 0.3102, 0.2667]]}}, "notes_on_the_results": {"notes": ["Through its 6 F, Li shares edges with 2 Li, and corners with 4 Cu and 4 Rh. Through its 6 F, Cu shares edges with 2 Rh, and corners with 8 Li. Through its 6 F, Rh shares edges with 2 Cu, and corners with 8 Li.", "The magnetic order is undecided, since the lowest states are too close to rank with confidence.", "Any gap is under 0.05 eV. Its Fermi level lies about 0.2 eV below a gap of about 1.3 eV, with 1 hole between them for every 12 atoms."]}, "run_times": {"relaxation_and_ground_state": ["The learned potential PET-MAD, first guess at the structure, which DFT may not use (12 atoms): 10 s on 4 vCPUs (AMD EPYC).", "r²SCAN single point, 7 runs (12 atoms): from 10 s (150 k-points, light settings) to 18 s (192 k-points, spin-polarised, light settings) on 4 vCPUs (Intel Xeon), summing to 1.7 min.", "r²SCAN single point, 9 runs (spin-polarised): from 5 s (24 atoms, 75 k-points, light settings) to 39 s (24 atoms, 320 k-points) on 16 vCPUs, summing to 2.1 min.", "r²SCAN relaxation (12 atoms, 300 k-points, spin-polarised, 8 steps): 12 s on 16 vCPUs (AMD EPYC).", "r²SCAN single point with band energies, 3 runs (12 atoms, 640 k-points, spin-polarised): from 8 s (bands at 25 k-points) to 28 s (bands at 273 k-points) on 16 vCPUs, summing to 47 s.", "Together these used 57 vCPU-minutes."]}}